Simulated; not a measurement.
{"formula": "YGaF6", "space_group": "Fm-3m", "property": "relaxed structure and formation energy", "method": {"name": "r²SCAN", "program": "dft", "known_error": "On oxides and halides in our tests, it missed measured formation enthalpies by 0.07 eV per atom and volumes by 1% on average. Its competing phases and elements may have used any of our builds. Put on one zero, their energies agreed within 0.13 meV per atom in nine of ten, but about one magnetic run in fifty ended in another state."}, "notes": ["The hull is built from a list of measured and predicted phases of these elements, in the same method. Most of those were relaxed by a learned potential and then loosely by DFT, which in a few left the potential's cell as it was.", "In our tests the cohesive energies of 22 transition metals missed by 0.4 eV per atom on average, and a compound carries its elements' errors in proportion.", "The formation energy is relative to hcp Y (ferromagnetic in r²SCAN, unlike the real metal; the moments lower that metal by about 40 meV per Y atom), α-Ga and F₂ molecules.", "Our list of phases has no other structure of this formula, so none was compared.", "The gap of a halide in r²SCAN is typically 25 to 35% too narrow, by our tests."], "caution": "Some of these results are doubtful; see the notes after them.", "structure": {"cell": {"a": 8.111}, "sites": [["Y", "4a", 0, 0, 0], ["Ga", "4b", 0.5, 0.5, 0.5], ["F", "24e", 0.2675, 0, 0]], "relaxed_in": "r²SCAN", "before_relaxation": {"source": "a calculated one from the Alexandria database", "space_group": "Fm-3m", "cell": {"a": 8.208}, "sites": [["Y", "4a", 0, 0, 0], ["Ga", "4b", 0.5, 0.5, 0.5], ["F", "24e", 0.2667, 0, 0]]}}, "values": {"formation_energy_eV_per_atom": -3.651, "energy_above_hull_meV_per_atom": 43, "cohesive_energy_eV_per_atom": 5.18, "band_gap_eV": 7.61, "gap_is_direct": true, "least_direct_gap_eV": 7.61, "density_g_per_cm3": 3.39, "volume_Å3_per_atom": 16.68, "magnetic_order": "none", "dimensions_of_bonding": 3, "is_polar": false, "nearest_neighbours_Å": {"Ga–F": 1.89, "Y–F": 2.17}, "neighbours": {"Y": "6 F at 2.17 Å [YF₆ octahedron]", "Ga": "6 F at 1.89 Å [GaF₆ octahedron]", "F": "1 Ga at 1.89 Å and 1 Y at 2.17 Å"}, "lowest_mixture_of_other_formulas": [{"formula": "GaF3", "space_group": "R-3c", "share_of_atoms": 0.5, "formation_energy_eV_per_atom": -2.903, "structure_is_from": "the Materials Project"}, {"formula": "YF3", "space_group": "Pnma", "share_of_atoms": 0.5, "formation_energy_eV_per_atom": -4.486, "structure_is_from": "the Materials Project"}], "energy_above_that_mixture_meV_per_atom": 43}, "notes_on_the_results": {"notes": ["A learned potential took the relaxation's first steps, and DFT finished it. Its relaxation looked for no distortion of lower symmetry, except any that an order of spins or orbitals brings. A separate calculation of its harmonic phonons, in the same method, gave an imaginary mode. That may mean that the crystal would distort at 0 K. These values are for the structure as given.", "Through its 6 F, Y shares corners with 6 Ga. Through its 6 F, Ga shares corners with 6 Y.", "The relaxed crystal is itself among the listed phases, one from Alexandria.", "No moments survive from a start with parallel spins.", "The band gap is direct, at Γ."]}, "run_times": {"relaxation_and_ground_state": ["The learned potential PET-MAD, first guess at the structure, which DFT may not use (8 atoms): 17 s on 4 vCPUs (AMD EPYC).", "r²SCAN single point, 2 runs (8 atoms): 5 s (4×4×4 k-mesh, spin-polarised) and 7 s (7×7×7 k-mesh) on 4 vCPUs (AMD EPYC).", "r²SCAN relaxation (8 atoms, 4×4×4 k-mesh, 5 steps): 7 s on 4 vCPUs (AMD EPYC).", "r²SCAN single point with band energies, 2 runs (8 atoms, 4×4×4 k-mesh): 4 s (bands at 2 k-points) and 7 s (bands at 32 k-points) on 4 vCPUs (AMD EPYC).", "Together these used 3.1 vCPU-minutes."]}}